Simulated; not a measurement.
{"formula": "Fe", "space_group": "Im-3m", "property": "the elastic constants, and the bulk, shear and Young's moduli", "method": {"name": "small strains, starting from the crystal as relaxed in revPBE", "program": "our DFT code", "run_in": "revPBE", "as_run": ["Our DFT code strained the relaxed crystal, in revPBE."], "in_general": "The cell is strained slightly along each independent direction, its atoms are relaxed, and the elastic constants are read from the stresses, in the ground state's own method and magnetic order. The moduli are Hill's means for a dense polycrystal at 0 K. They say how a perfect crystal gives at first, and nothing of when it yields or breaks. Our DFT code, VASP or ABINIT gives the forces and stresses, and our own scripts fit the constants to them. Outside our DFT code they also relax the atoms, and they correct VASP's stress for its cutoff."}, "notes": ["Our DFT code strained the relaxed crystal, in revPBE."], "structure": {"cell": {"a": 2.853}, "sites": [["Fe", "2a", 0, 0, 0]], "relaxed_in": "revPBE", "starting_structure": "a measured one from the Crystallography Open Database"}, "values": {"bulk_modulus_in_GPa": 180, "shear_modulus_in_GPa": 77, "Young's_modulus_in_GPa": 201}, "notes_on_the_results": {"notes": ["Elastic constants in GPa (atoms relaxed under strains of about 2%): C₁₁ = 260, C₁₂ = 140, C₄₄ = 90.2.", "A polycrystal, by Hill's mean: bulk modulus 180 GPa, shear modulus 76.6 GPa, Young's modulus 201 GPa, Poisson's ratio 0.31."]}, "run_times": {"this_calculation": ["Our DFT code, revPBE relaxation in a fixed cell for the elastic constants, 2 runs (1 atom, 33×33×33 k-mesh, spin-polarised, 1 step): 10 to 13 s each on 16 vCPUs (AMD EPYC).", "Our DFT code, revPBE relaxation in a fixed cell for the elastic constants (1 atom, 33×33×33 k-mesh, spin-polarised, 1 step): 15 s on 4 vCPUs (Intel Xeon).", "Together these used 7.1 vCPU-minutes."]}}